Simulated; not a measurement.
{"step": "SiI3* → SiI2* + I*", "face": "ScSi(010)", "about": "Part of a network of reactions for the thermal atomic layer deposition of ScSi on itself. The slab was cut from the crystal at rev-vdW-DF2's lattice (a = 3.975, b = 9.870, c = 3.658 Å), and is 7.6 Å thick, with its lowest 50% of atoms held and Sc and Si outermost. In rev-vdW-DF2 it had the lowest surface energy of 26 endings of 9 low-index faces that aren't polar, each in its smallest cell, at chemical potentials midway between those of the film's equilibria with its two neighbouring solids. In rev-vdW-DF2's tests of this slab with Cl, CO and an adatom, a finer k-mesh than the energies' moved an energy of adsorption by up to 0.01 eV (0.6%), a wider cell (where the site was the same) by 0.007 eV (0.3%), and more held layers by 0.02 eV (1.1%), where the percentages are of those energies' mean size. Its low work function can bring the program's warning of density in the vacuum, but 7.5 Å more vacuum moved the energies of HN(CH₃)₂, CH₃ and Br by at most 0.001 eV (0.1% of their binding).", "method": "Plane-wave PAW DFT in our DFT code. rev-vdW-DF2 made the structures and vibrations, from starts that learned potentials proposed, and r²SCAN+rVV10, optB88-vdW and RPBE are single points on those structures. optB88-vdW is close kin to rev-vdW-DF2, so their agreement shows little, and RPBE has no dispersion, so it binds large fragments too weakly. A star marks what is adsorbed. Each fragment is alone in its cell on a clean face, where a film that grows is crowded and rough. Energies are electronic, with no zero-point energy unless they say so. The slab is Sc32Si32, with its lowest 32 atoms held, in a cell of 1.16 nm² by 25 Å, with a dipole correction. Its k-mesh is 2×2 shifted for structures and 3×3 for energies, which are extrapolated from a Gaussian smearing of 0.2 eV. Each energy had a search for lower electronic states. rev-vdW-DF2's also tested for a magnet, and the other methods have spin only where it found one. Wavenumbers are with the slab held still, so by the reduced mass the stretch of a bond to one of its atoms is too low, by up to about half where that atom is much the lighter. Reactants and products are each at their lowest found, and apart, from runs that aren't among those timed here. Atoms count as bonded within 1.22 times the sum of their covalent radii plus 0.1 Å, and hollows of different stacking aren't told apart.", "search": "The learned potential PET-MAD began 18 scans and 40 guesses with the bonds half made, and refined the lowest, which it also tried at 24 other places. Another learned potential climbed from 32 copies of the lowest tops. DFT tried 4 of the lowest paths, and a lower one may exist. Moves between sites and conformers are taken to be faster than the step. One calculator jumped between all these structures, which is the likely cause of any warning on its trajectory's energy.", "known_errors": ["Against 15 barriers of small molecules on Ru, Rh, Ir and NiAl, derived from measurements (three are those of functionals that match molecular beams, one of them RPBE), the mean absolute error was 0.41 eV (46% of the mean size) in rev-vdW-DF2, 0.50 (55%) in r²SCAN+rVV10, 0.35 (39%) in optB88-vdW and 0.16 (18%) in RPBE. On average rev-vdW-DF2 put the 7 from the gas 0.56 eV (77%) too low, the 5 splittings on the surface 0.29 eV (31%) too low and the 3 recombinations 0.28 eV (22%) too high. In rev-vdW-DF2, 29 differences between them of over 0.2 eV (0.87 on average) were 58% off, and 86% had the right sign. So rev-vdW-DF2 missed our pass mark (0.2 eV and 25%, with differences under 50% off and 85% right in sign). RPBE met it. Trends between faces are barely tested. No measured case had a halogen, a precursor or a large ligand, or was on Mo or a silicide.", "A random 162 steps were searched again on PET-MAD alone, about three times as hard and from another seed. In rev-vdW-DF2 its top was over 0.1 eV lower (about 14% of a typical barrier) in 24, and that much higher in 11. Only 10 of the lower ones were converged saddles that lead to the products, and those were at most 0.5 eV lower.", "As a test of the program alone, VASP made r²SCAN+rVV10 single points on the same structures for 1099 steps of smaller fragments without spin. Its barriers differed from our DFT code's by a mean 0.004 eV (0.6% of their mean size), and by at most 0.03."], "outcome": "The top is a saddle that was converged on DFT's forces, with a negative curvature along its mode. DFT relaxations from its two sides gave the structures before and after it. Those could stop at 0.05 eV/Å, so either may be a shelf and no true minimum. The saddle's mode hardly changes the reacting Si–I distance, so it's mainly another motion, such as a turn, a slide or an approach to the slab.", "top_above_the_reactants_eV": {"rev-vdW-DF2": 0.26, "r²SCAN+rVV10": 0.25, "optB88-vdW": 0.17, "RPBE": 0.29, "range": "0.12 eV, 49% of their mean size (0.09 eV without RPBE)"}, "rates": {"about": "By transition-state theory, at kT/h over the highest in free energy of the top and the two sides, with no tunnelling, diffusion or count of equivalent paths. Where two fragments meet, a constant is per site, and is to be multiplied by both coverages. The adsorbate's atoms vibrate harmonically on a rigid slab, with imaginary modes and those under 50 cm⁻¹ raised to that, which understates the entropy of what is loosely bound.", "°C": [200, 300, 400], "forward": {"rev-vdW-DF2_zero_point_change_to_the_top_eV": -0.01, "rev-vdW-DF2_prefactor_over_the_top_at_300_°C_per_s": "2.6e+12", "log10_rate_constant_per_s": {"rev-vdW-DF2": [9.7, 10.2, 10.5], "r²SCAN+rVV10": [9.8, 10.3, 10.6], "optB88-vdW": [10.7, 11.0, 11.2], "RPBE": [9.4, 9.9, 10.3], "range": [1.3, 1.1, 0.9], "range_without_RPBE": [1.0, 0.8, 0.7]}}}, "in_rev-vdW-DF2": {"apart": {"SiI3*": "I to 2 Sc; Si to 1 Sc; I to 1 Sc", "I*": "I to 2 Sc"}, "along_the_path": {"before": {"eV_against_the_top_on_the_structures_mesh": -0.12, "parting_Si2–I3_Å": 2.67, "bonded": "I to 2 Sc; I to 1 Sc (×2)"}, "top": {"eV_against_the_top_on_the_structures_mesh": 0.0, "parting_Si2–I3_Å": 2.69, "bonded": "I to 2 Sc; I to 1 Sc (×2)"}, "after": {"eV_against_the_top_on_the_structures_mesh": -2.43, "parting_Si2–I3_Å": 4.32, "bonded": "I to 2 Sc (×3); Si to 2 Sc and 1 Si"}}, "at_the_top": {"bonds_to_the_slab_Å": {"I1–Sc(s)": [3.04, 3.05], "I3–Sc(s)": [2.94], "I4–Sc(s)": [2.94]}, "own_bonds_Å": {"Si2–I3": 2.69, "Si2–I4": 2.68}, "bader_charge_e": -1.18, "bader_charges_e": {"I1": -0.61, "Si2": 0.52, "I3": -0.54, "I4": -0.54}, "work_function_eV": {"clean": 2.93, "with_it": 3.79}, "d_band_centre_of_the_bonded_atoms_when_clean_eV": 1.38, "moment_of_the_cell_μB": 0.54, "largest_move_of_a_slab_atom_Å": 0.13, "wavenumbers_cm-1": "51i 6 19 29 40 52 80 81 85 97 219 223", "structure_Å": "I1 0.00 0.00 2.59; Si2 2.16 -1.91 3.91; I3 4.64 -1.43 3.00; I4 1.78 -4.41 3.01; Sc(s) -1.13 -1.34 0.11; Sc(s) 1.25 1.25 0.11; Sc(s) 4.23 -1.41 0.09; Sc(s) 1.77 -4.09 0.09"}}, "notes": ["SiI2* has no energy, as it relaxed to SiI* + I*.", "Past the top further bonds part, to give SiI* + 2 I*, so the path doesn't end at the equation's products, and any backward rate follows only from detailed balance."], "run_times": ["a search for a fragment's poses with the learned potential PET-MAD (68 atoms): 555 s on 16 vCPUs (Intel Xeon).", "a search for a step's saddles with the learned potential PET-MAD (68 atoms): 1,331 s on 16 vCPUs (Intel Xeon).", "rev-vdW-DF2 search for a saddle and its ends in our DFT code, with the learned potential PET-MAD choosing the steps, 2 runs (68 atoms): 474 to 993 s each on 16 vCPUs (AMD EPYC).", "rev-vdW-DF2 relaxation of a slab in our DFT code (64 atoms): 66 s on 16 vCPUs (Intel Xeon).", "rev-vdW-DF2 single point on a slab in our DFT code, with a search for lower electronic states, 3 runs (64 to 68 atoms): 26 to 1,441 s each on 16 vCPUs (AMD EPYC, Intel Xeon).", "r²SCAN+rVV10 single point on a slab in our DFT code, with a search for lower electronic states, 2 runs (64 to 68 atoms): 99 to 427 s each on 16 vCPUs (AMD EPYC).", "optB88-vdW single point on a slab in our DFT code, with a search for lower electronic states, 2 runs (64 to 68 atoms): 34 to 192 s each on 16 vCPUs (AMD EPYC).", "RPBE single point on a slab in our DFT code, with a search for lower electronic states, 2 runs (64 to 68 atoms): 48 to 231 s each on 16 vCPUs (AMD EPYC, Intel Xeon).", "searches for saddles and their ends with a learned potential, and not DFT (68 atoms): 25 s on one shared H100.", "rev-vdW-DF2 force constants of an adsorbate by finite differences in our DFT code (68 atoms): 263 s on 16 vCPUs (AMD EPYC)."]}